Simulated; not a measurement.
{"formula": "ScVRu", "space_group": "Cmcm", "property": "orbital make-up of the electronic states", "method": {"name": "r²SCAN, with Löwdin's projections of the states", "program": "our DFT code", "known_error": "In our tests on 61 crystals, our DFT code and VASP agreed within 0.05 eV on a centre and 1 point on a share nine times in ten, but another choice of orbitals often changes a share by 10 to 60% of itself, and typically moves a centre by 0.1 eV, or by 0.3 for an early metal's d and 0.7 for a metal's p."}, "notes": ["Our DFT code projects the states on free atoms' orbitals, made orthogonal by Löwdin's method, and our own script averages over energy, so counts and shares are approximate.", "A shell's centre is the mean energy of the middle 80% of its filled states, over all its element's atoms, and its marks are the means around their 10% and 90% points. Its count includes its share of the bonds, so a formally empty shell has one too.", "Energies are from the Fermi level, and states are counted down to −12 eV, or −17 for Sc 3d and V 3d. A shell may have gaps between its marks, so its centre is a mean and needn't be a level. Weight in a distant band can pull a mark far out, and the centre too.", "Densities of states are of both spins, and are converged to about 5%, except beside narrow peaks and in dips. Those at the Fermi level are averaged over about 0.1 eV, so beside a steep edge they take in its tail.", "The rest of the states lies in shells that aren't named, such as most elements' outer s, or in no orbital, as between the atoms. Most metals' empty p shells aren't projected on, so their neighbours' counts and shares take in part of that weight.", "The d shell of Sc is wide enough to take in part of the neighbours' states, so its weight in the filled states and at the Fermi level can be too high.", "The remaining notes are on the crystal's structure and ground state.", "r²SCAN can give a metal moments that are too large, or that the real one lacks, and can choose the wrong order."], "caution": "The crystal's structure or ground state is in some doubt; see the notes after the results.", "structure": {"cell": {"a": 3.133, "b": 13.71, "c": 4.417}, "sites": [["Sc", "4c", 0, 0.0812, 0.25], ["V", "4c", 0, 0.7628, 0.25], ["Ru", "4c", 0, 0.4056, 0.25]], "relaxed_in": "r²SCAN", "starting_structure": "a calculated one from the Alexandria database"}, "values": {"filled_shells": {"Sc 3d": {"electrons_per_atom": 1.9, "centre_eV": -2.03, "lower_mark_eV": -3.7, "upper_mark_eV": -0.4}, "V 3d": {"electrons_per_atom": 3.9, "centre_eV": -1.64, "lower_mark_eV": -3.3, "upper_mark_eV": -0.3}, "Ru 4d": {"electrons_per_atom": 7.5, "centre_eV": -2.47, "lower_mark_eV": -3.6, "upper_mark_eV": -1.2}}, "states_at_the_fermi_level_per_eV_per_atom": 0.64, "mean_states_per_eV_per_atom_in_ranges_from_the_fermi_level": {"−1.5 to 0 eV": 0.99, "−0.3 to 0 eV": 0.76, "0 to 0.3 eV": 0.63, "0 to 1.5 eV": 0.79}, "shares_at_the_fermi_level_percent": {"V 3d": 52, "Sc 3d": 16, "Ru 4d": 15, "the rest": 17}, "states_at_the_fermi_level_per_eV_per_atom_of_its_element": {"Sc 3d": 0.32, "V 3d": 1.01, "Ru 4d": 0.28}}, "ground_state": {"method": "r²SCAN", "program": "our DFT code", "energy_above_hull_meV_per_atom": 89, "magnetic_order": "antiferromagnetic"}, "notes_on_the_results": {"notes": ["Within 1.5 eV of the Fermi level the density of states, per eV and atom and averaged over about 0.1 eV, is highest (1.72) at the upper end of that range. Within 1.5 eV of the Fermi level it is lowest (0.46) at +0.65 eV.", "The remaining notes are on the crystal's structure and ground state.", "In its magnetic order, a distortion strains the crystal by up to 0.6% and shifts atoms by up to 0.02 Å, which is averaged out in the structure that is given."]}, "run_times": {"this_property": ["Our DFT code, r²SCAN single point with density of states (12 atoms, 240 k-points, 1,650-point k-mesh for the density of states, spin-polarised): 1.8 min on 16 vCPUs (Intel Xeon)."]}}